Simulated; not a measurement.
{"formula": "ZrAl3", "space_group": "I4/mmm", "property": "core-level binding energy in X-ray photoemission", "of": {"line": "Zr 3d5/2"}, "method": {"name": "HSE06 without the valence electrons' spin–orbit coupling, with a core electron lifted to the Fermi level on one atom in a supercell of 72 atoms, and the valence electrons relaxed (ΔSCF)", "program": "dft", "known_error": "In our tests without moments, this calculation in HSE06 put 15 measured lines of elements past Ti too low by 0.4 to 2.8 eV, so only differences between one element's crystals should be set against measurements."}, "notes": ["The energies are the calculation's own, with no measured line to set their scale. In the supercell, the DFT code's search for a lower state of the electrons was off. Satellites, vibrations and surfaces are left out."], "caution": "The crystal's structure or ground state is in some doubt; see the notes after the results.", "values": {"binding_energy_from_the_fermi_level_eV": 177.75, "counted_from": "the Fermi level"}, "structure": {"cell": {"a": 4.001, "c": 17.23}, "sites": [["Zr", "4e", 0, 0, 0.1189], ["Al", "4c", 0, 0.5, 0], ["Al", "4d", 0, 0.5, 0.25], ["Al", "4e", 0, 0, 0.3746]], "relaxed_in": "r²SCAN", "starting_structure": "a measured one from the Crystallography Open Database"}, "ground_state": {"method": "r²SCAN", "program": "dft", "energy_above_hull_meV_per_atom": 0, "magnetic_order": "none"}, "notes_on_the_results": {"notes": ["The same calculation in plain r²SCAN gives 179.10 eV. Part of that difference is the core's own, and alike in all of the element's crystals.", "The remaining notes are on the crystal's structure and ground state.", "Only estimates put some other structures of this formula higher, so one may still be lower. They rest on stored DFT results in the DFT code's r²SCAN."]}, "run_times": {"this_property": ["HSE06 single point (8 atoms, 243 k-points): 26 s on 16 vCPUs (AMD EPYC).", "HSE06 ΔSCF core-level binding energy from a ground state and a spin-polarised core-hole run (72 atoms, 3×3×3 k-mesh): 27 min on 32 vCPUs (Intel Xeon).", "r²SCAN single point (8 atoms, 243 k-points): 4 s on 4 vCPUs (AMD EPYC).", "r²SCAN ΔSCF core-level binding energy from a ground state and a spin-polarised core-hole run (72 atoms, 3×3×3 k-mesh): 2.0 min on 16 vCPUs (Intel Xeon).", "Together these used 15 vCPU-hours."]}}